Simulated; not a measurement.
{"formula": "CaZn2P2", "space_group": "P-3m1", "property": "the band gap in LAK, TASK, mTASK or HLE17, semilocal stand-ins for a hybrid", "method": {"name": "a meta-GGA made for gaps, starting from the crystal as relaxed in r²SCAN", "program": "VASP 6.6.1", "settings": {"functional": "LAK"}, "run_in": "LAK", "in_general": "Each meta-GGA is self-consistent on the ground state's structure and magnetic order, without spin–orbit coupling. Against measured gaps, our mean signed errors for s–p semiconductors and for insulators over 4.5 eV were: TASK +0.1 and −0.5 eV, mTASK +0.4 and +0.5, LAK −0.2 and −2.4, HLE17 −0.3 and −1.7, and r²SCAN −0.6 and −2.5. All were low for oxides with empty d shells, and TASK averaged −0.7 in oxides and fluorides. VASP gives the levels, and our own scripts find the band edges. Any check in GPAW calls Libxc through a wrapper of our own for LAK and HLE17, and makes some of its PAW files afresh."}, "structure": {"cell": {"a": 4.013, "c": 6.812}, "sites": [["Ca", "1a", 0, 0, 0], ["Zn", "2d", "1/3", "2/3", 0.3668], ["P", "2d", "1/3", "2/3", 0.7367]], "relaxed_in": "r²SCAN", "starting_structure": "a measured one from the Crystallography Open Database"}, "values": {"band_gap_in_LAK_in_eV": 1.44, "excess_of_the_least_direct_gap_over_the_band_gap_in_LAK_in_eV": 0.45}, "notes_on_the_results": {"notes": ["Band gap in LAK, by VASP, on the structure that r²SCAN gave: 1.44 eV, indirect, from Γ to M. The least direct gap is 1.89 eV, at Γ.", "Band gap in r²SCAN itself, by our DFT code in the ground state: 1.12 eV, indirect, from Γ to M."]}, "run_times": {"this_calculation": ["VASP, LAK ground state and band-edge search (5 atoms, 144 k-points): 64 s on 16 vCPUs (AMD EPYC)."]}}